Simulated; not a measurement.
{"material": "amorphous Sn₀.₆Nb₀.₄O₂.₂ on monolayer WS₂", "family": "amorphous insulators on monolayer channels", "design": {"channel": "WS2", "host": "Sn", "guest": "Nb", "share": 0.4, "nitrogen": 0}, "what": "one cell of amorphous Sn₀.₆Nb₀.₄O₂.₂", "formula": "Nb14Sn21O77", "method": "Quenched from the melt with the learned potential PET-MAD, which also gave the vibrations, and relaxed with its cell in r²SCAN (our DFT code). The gap with vibrations is from one snapshot, so its difference from the gap at rest is noisy. A gap is at Γ. It passes over one filled level for every 20 anions, and up to as many empty ones that are spread over fewer than ten atoms. The optical permittivity is from r²SCAN in VASP.", "check_against_measurements": {"summary": "This method failed its check, against 20 barriers for holes by photoemission on MoS₂ and WS₂ of one or more layers. A change of insulator was 1.31 eV off (root mean square), where 0.5 was allowed and predicting no change gives 1.28. The values were 1.0 eV off, and the worst, one each of TiO₂ and ZnO, 2.5 eV. Three changes of channel on silica were 0.95 eV off, against 0.57. Six conduction edges by internal photoemission were from 0.4 eV too low to 1.4 eV too high. These figures are from before hydrogen was tethered to the anions in the melt. The channel's gap, which the barrier for electrons subtracts, is unchecked, as are the density, the permittivity and the bonds.", "properties": {}}, "caveats": ["By our own rule, a cell is partly crystallised if its cations' strongest Bragg peak is over half a perfect crystal's. Glassy ones have 0.15 to 0.4 of it, and some lie between.", "The hybrid's gaps of these glasses can miss those of real films by about 2 eV either way. Silica's is 9.9 eV against a measured 8.9 (Afanas'ev and Stesmans, 2000)."], "quench_ps": 14.4, "partly_crystallised": false, "density_g_cm3": 5.023, "optical_permittivity_zz": 3.924, "gap_ev": {"r2scan": 2.952, "hse06": 3.966, "dielectric_dependent_pbe0": 4.756, "dielectric_dependent_pbe0_with_vibrations": 4.302}, "cations": {"Nb": {"anions_around": 5.357, "median_bond_angstrom": 1.909}, "Sn": {"anions_around": 5.762, "median_bond_angstrom": 2.064}}, "largest_force_left_ev_angstrom": 0.106, "structure_from_learned_potential": {"lattice_angstrom": [[12.138, 0.0, 0.0], [0.0, 12.138, 0.0], [0.0, 0.0, 12.138]], "sites_fractional": [["O", 0.4515, 0.1198, 0.3556], ["O", 0.7031, 0.3888, 0.6255], ["O", 0.5605, 0.952, 0.1409], ["Sn", 0.291, 0.66, 0.2418], ["O", 0.7959, 0.0184, 0.133], ["Sn", 0.0229, 0.2896, 0.0294], ["Sn", 0.7529, 0.2232, 0.1398], ["O", 0.0475, 0.8319, 0.1506], ["O", 0.1842, 0.5599, 0.5684], ["O", 0.6672, 0.969, 0.705], ["O", 0.6075, 0.4746, 0.398], ["O", 0.8255, 0.3803, 0.4079], ["O", 0.4536, 0.6265, 0.224], ["O", 0.2577, 0.1298, 0.4742], ["O", 0.8236, 0.091, 0.5725], ["Sn", 0.3682, 0.3878, 0.8429], ["Nb", 0.166, 0.1684, 0.7872], ["O", 0.09, 0.7663, 0.5678], ["O", 0.0379, 0.4657, 0.4035], ["Sn", 0.3146, 0.4109, 0.109], ["O", 0.7345, 0.9991, 0.3598], ["Nb", 0.1113, 0.1266, 0.4987], ["Nb", 0.1009, 0.9778, 0.1128], ["Sn", 0.8539, 0.0347, 0.9703], ["O", 0.6856, 0.9738, 0.9605], ["O", 0.8546, 0.2055, 0.2739], ["O", 0.9677, 0.5984, 0.2033], ["O", 0.304, 0.2587, 0.1904], ["Sn", 0.1099, 0.8502, 0.7086], ["O", 0.8452, 0.6231, 0.0041], ["O", 0.2701, 0.2699, 0.7612], ["O", 0.038, 0.2285, 0.4062], ["Nb", 0.8146, 0.6726, 0.6369], ["O", 0.0131, 0.8199, 0.835], ["O", 0.3752, 0.727, 0.9885], ["O", 0.1515, 0.4145, 0.051], ["Sn", 0.2092, 0.7235, 0.9599], ["O", 0.683, 0.6022, 0.6426], ["Nb", 0.9618, 0.3451, 0.3384], ["O", 0.0134, 0.0036, 0.9885], ["O", 0.6318, 0.5443, 0.0371], ["Nb", 0.5078, 0.6158, 0.9813], ["O", 0.2043, 0.8832, 0.9839], ["O", 0.0256, 0.0459, 0.2276], ["O", 0.4559, 0.1678, 0.6261], ["Sn", 0.6978, 0.8654, 0.0977], ["Sn", 0.8711, 0.04, 0.2817], ["Nb", 0.0832, 0.6048, 0.4688], ["Nb", 0.6861, 0.3716, 0.4775], ["O", 0.5438, 0.605, 0.8382], ["O", 0.5335, 0.1018, 0.8295], ["O", 0.1747, 0.6614, 0.361], ["Sn", 0.3939, 0.2218, 0.4865], ["O", 0.4515, 0.1412, 0.0814], ["Sn", 0.9335, 0.7534, 0.2428], ["Sn", 0.6091, 0.0868, 0.3924], ["O", 0.8314, 0.7005, 0.7897], ["O", 0.1849, 0.993, 0.7425], ["O", 0.3234, 0.8174, 0.2101], ["O", 0.9624, 0.709, 0.4035], ["O", 0.5256, 0.3676, 0.8262], ["O", 0.9295, 0.5949, 0.583], ["O", 0.0659, 0.2402, 0.8706], ["O", 0.0558, 0.6495, 0.9487], ["Sn", 0.284, 0.157, 0.0575], ["Nb", 0.9139, 0.7368, 0.9149], ["O", 0.9433, 0.4346, 0.9941], ["O", 0.9162, 0.8942, 0.3405], ["O", 0.971, 0.929, 0.6468], ["O", 0.5715, 0.7591, 0.0438], ["O", 0.8586, 0.0577, 0.8093], ["O", 0.1215, 0.1725, 0.0774], ["O", 0.2386, 0.7796, 0.7975], ["Nb", 0.5213, 0.0314, 0.671], ["O", 0.0704, 0.9875, 0.465], ["Sn", 0.0498, 0.5402, 0.0799], ["O", 0.8156, 0.8164, 0.5716], ["O", 0.7371, 0.4579, 0.8531], ["O", 0.3871, 0.5072, 0.9839], ["O", 0.8439, 0.8513, 0.9883], ["O", 0.5509, 0.0008, 0.5226], ["O", 0.4113, 0.9406, 0.7227], ["O", 0.6272, 0.1923, 0.2462], ["Sn", 0.6105, 0.4756, 0.7367], ["O", 0.8797, 0.1956, 0.0279], ["O", 0.6291, 0.2305, 0.4725], ["Sn", 0.9665, 0.8543, 0.4918], ["O", 0.3022, 0.347, 0.5479], ["Sn", 0.4331, 0.8518, 0.0973], ["O", 0.4409, 0.3286, 0.3716], ["O", 0.995, 0.3578, 0.1934], ["O", 0.6548, 0.1854, 0.0134], ["O", 0.3779, 0.5588, 0.449], ["O", 0.2627, 0.0953, 0.9006], ["Sn", 0.4586, 0.4897, 0.319], ["Nb", 0.819, 0.9923, 0.6755], ["Sn", 0.467, 0.2355, 0.227], ["Nb", 0.5592, 0.0729, 0.9743], ["O", 0.3256, 0.3039, 0.9775], ["Nb", 0.3413, 0.4881, 0.5853], ["O", 0.3085, 0.5021, 0.7451], ["O", 0.7781, 0.7699, 0.1986], ["O", 0.4306, 0.951, 0.9626], ["O", 0.2506, 0.017, 0.1382], ["O", 0.759, 0.3825, 0.1137], ["O", 0.0889, 0.1653, 0.6446], ["Nb", 0.774, 0.4821, 0.9966], ["O", 0.287, 0.4903, 0.2504], ["O", 0.1971, 0.6338, 0.1016], ["Sn", 0.3043, 0.9366, 0.8536], ["O", 0.4892, 0.4694, 0.6209], ["O", 0.4786, 0.3948, 0.1726]]}, "structure_after_r2scan": {"lattice_angstrom": [[11.822, 0.107, 0.41], [0.107, 12.214, 0.15], [0.41, 0.15, 11.523]], "sites_fractional": [["O", 0.4246, 0.1234, 0.3458], ["O", 0.6509, 0.4064, 0.6179], ["O", 0.5415, 0.9328, 0.2009], ["Sn", 0.2744, 0.6579, 0.2755], ["O", 0.7997, 0.0174, 0.1365], ["Sn", 0.0192, 0.2858, 0.0222], ["Sn", 0.7556, 0.1954, 0.1304], ["O", 0.0281, 0.8217, 0.1506], ["O", 0.1801, 0.5219, 0.5091], ["O", 0.6922, 0.0366, 0.639], ["O", 0.595, 0.4939, 0.3923], ["O", 0.7662, 0.3352, 0.4071], ["O", 0.4481, 0.6261, 0.1877], ["O", 0.235, 0.2239, 0.4586], ["O", 0.912, 0.0515, 0.5012], ["Sn", 0.3341, 0.4155, 0.8297], ["Nb", 0.1935, 0.1625, 0.7708], ["O", 0.2102, 0.7767, 0.5632], ["O", 0.9764, 0.4323, 0.43], ["Sn", 0.2968, 0.4222, 0.1055], ["O", 0.7221, 0.9775, 0.3658], ["Nb", 0.1168, 0.1311, 0.4825], ["Nb", 0.0979, 0.9561, 0.1132], ["Sn", 0.8635, 0.0201, 0.9526], ["O", 0.685, 0.9857, 0.9597], ["O", 0.8478, 0.1806, 0.2731], ["O", 0.9666, 0.5855, 0.2416], ["O", 0.2954, 0.2677, 0.1942], ["Sn", 0.145, 0.8369, 0.7098], ["O", 0.8689, 0.6127, 0.0259], ["O", 0.2725, 0.2869, 0.7392], ["O", 0.0173, 0.2145, 0.3959], ["Nb", 0.84, 0.688, 0.6147], ["O", 0.0366, 0.8213, 0.8453], ["O", 0.3917, 0.7493, 0.0249], ["O", 0.1328, 0.4151, 0.0662], ["Sn", 0.2388, 0.6932, 0.9715], ["O", 0.7168, 0.6082, 0.6452], ["Nb", 0.9173, 0.3189, 0.3395], ["O", 0.0257, 0.9977, 0.9839], ["O", 0.6479, 0.556, 0.075], ["Nb", 0.5327, 0.6549, 0.0241], ["O", 0.2225, 0.8671, 0.0091], ["O", 0.0265, 0.026, 0.2402], ["O", 0.3765, 0.1229, 0.6272], ["Sn", 0.704, 0.88, 0.1189], ["Sn", 0.8773, 0.0229, 0.3284], ["Nb", 0.0412, 0.5635, 0.4725], ["Nb", 0.6218, 0.3614, 0.4771], ["O", 0.5512, 0.6256, 0.869], ["O", 0.5394, 0.1272, 0.7982], ["O", 0.1137, 0.6947, 0.3714], ["Sn", 0.3962, 0.23, 0.4915], ["O", 0.4484, 0.1464, 0.0722], ["Sn", 0.9214, 0.7387, 0.2765], ["Sn", 0.5684, 0.0306, 0.3415], ["O", 0.8577, 0.6989, 0.7875], ["O", 0.2081, 0.9811, 0.7493], ["O", 0.2984, 0.8179, 0.2642], ["O", 0.8915, 0.6701, 0.449], ["O", 0.4959, 0.401, 0.8114], ["O", 0.9839, 0.5986, 0.6222], ["O", 0.0833, 0.2256, 0.864], ["O", 0.0748, 0.6416, 0.9476], ["Sn", 0.277, 0.1658, 0.059], ["Nb", 0.9271, 0.7326, 0.9163], ["O", 0.9397, 0.4266, 0.9788], ["O", 0.9506, 0.868, 0.3756], ["O", 0.0049, 0.8663, 0.6127], ["O", 0.6141, 0.7773, 0.0366], ["O", 0.8793, 0.0152, 0.7791], ["O", 0.1121, 0.1712, 0.0903], ["O", 0.2724, 0.7717, 0.8125], ["Nb", 0.5169, 0.0424, 0.6456], ["O", 0.1613, 0.9916, 0.4382], ["Sn", 0.0259, 0.5416, 0.0849], ["O", 0.785, 0.8347, 0.6092], ["O", 0.7231, 0.4639, 0.8591], ["O", 0.3224, 0.5364, 0.9636], ["O", 0.844, 0.8501, 0.9898], ["O", 0.5216, 0.9776, 0.5013], ["O", 0.454, 0.9327, 0.7376], ["O", 0.617, 0.1698, 0.2386], ["Sn", 0.5983, 0.5148, 0.7444], ["O", 0.8824, 0.1825, 0.0019], ["O", 0.5637, 0.2133, 0.5205], ["Sn", 0.0966, 0.8426, 0.4583], ["O", 0.3965, 0.391, 0.5542], ["Sn", 0.3806, 0.8907, 0.1295], ["O", 0.473, 0.333, 0.3607], ["O", 0.9582, 0.3548, 0.1905], ["O", 0.6533, 0.1947, 0.9963], ["O", 0.3714, 0.6045, 0.414], ["O", 0.2828, 0.0959, 0.8975], ["Sn", 0.4643, 0.4956, 0.2943], ["Nb", 0.8361, 0.9786, 0.632], ["Sn", 0.4636, 0.2425, 0.2136], ["Nb", 0.5606, 0.0895, 0.947], ["O", 0.3111, 0.3152, 0.9698], ["Nb", 0.3494, 0.5345, 0.5747], ["O", 0.2627, 0.5203, 0.7205], ["O", 0.7709, 0.7785, 0.2296], ["O", 0.4467, 0.9577, 0.976], ["O", 0.2597, 0.015, 0.1456], ["O", 0.7468, 0.3586, 0.1095], ["O", 0.0957, 0.1391, 0.6416], ["Nb", 0.7709, 0.4747, 0.0037], ["O", 0.2871, 0.4879, 0.2644], ["O", 0.1856, 0.6364, 0.1322], ["Sn", 0.3236, 0.9284, 0.8629], ["O", 0.4778, 0.5802, 0.6366], ["O", 0.4712, 0.4003, 0.1433]]}, "run_times": ["r²SCAN and HSE06 on the channel in our DFT code, 2 runs (3 to 12 atoms): 22 to 28 s each on 16 vCPUs (AMD EPYC, Intel Xeon).", "melt, quench and vibrations of the glass with PET-MAD, 6 runs (112 atoms): 1,135 to 2,497 s each on 4 vCPUs (AMD EPYC, Intel Xeon).", "r²SCAN relaxation of the glass in our DFT code, 6 runs (112 atoms): 429 to 969 s each on 16 vCPUs (AMD EPYC, Intel Xeon).", "levels of the glass in our DFT code, once with HSE06 and twice with dielectric-dependent PBE0, 6 runs (112 atoms): 413 to 642 s each on 16 vCPUs (AMD EPYC).", "melt and quench of the film with PET-MAD, 16 runs (124 atoms): 778 to 4,489 s each on 4 vCPUs (AMD EPYC, Intel Xeon).", "relaxation of the sheet on the film with PET-MAD and D3, 16 runs (160 atoms): 489 to 1,109 s each on 4 vCPUs (AMD EPYC).", "r²SCAN+rVV10 relaxation of the stack in our DFT code, 16 runs (160 atoms): 60 to 154 s each on 16 vCPUs (AMD EPYC, Intel Xeon)."]}